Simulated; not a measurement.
{"formula": "Cu3Mg(OH)6Cl2", "space_group": "P-3m1", "property": "lattice thermal conductivity", "of": {"temperature_K": 300}, "method": {"name": "the phonons' Boltzmann equation with three-phonon, four-phonon and isotope scattering but none by spins, and wave-like tunnelling between branches, on forces from r²SCAN+rVV10", "program": "The DFT code, and phono3py 4.13, with our own scripts for the force constants, the four-phonon rates and the isotopes' scattering", "known_error": "In our test of r²SCAN+rVV10 near 300 K on 14 crystals of layers or chains, and none of molecules, it was typically a factor of 1.4 from the measured value, and mostly too high. None of those was a metal or a magnet, or held hydrogen. Our first tests had four-phonon rates from the quartic constants alone. With this record's method, on r²SCAN's or r²SCAN+rVV10's forces from the DFT code, 68 crystals' conductivities near 300 K lay a median of 12% above their measured values, and missed them by a factor of 1.3 on average. Most of those have no molecular ion."}, "notes": ["The conductivity is a mean over directions, for the perfect lattice as it is at 0 K, whether or not that survives to this temperature.", "The force constants were fitted to the forces in 78 randomly displaced supercells, with Born charges found by perturbation theory with PBEsol+U, on the crystal as relaxed in that, with a U of 7 eV on Cu.", "Across weak bonds the value is the least sure: in three layered crystals, other random supercells moved it by 11 to 24%, and the ratio of the best direction to the worst by up to 37%.", "The forces are those of the ferromagnetic state that was calculated, at 0 K. Heat that the spins carry is left out, and so is their scattering of phonons. That scattering would lower the lattice's part, above all where the spins are disordered. In our test at 300 K, MnF₂, MnO and MnTe, and NiO and Fe₂O₃ with a U, came out at 0.7 to 1.4 times their measured conductivities, but Cr₂O₃ at 3.4 times.", "The strongest bonds set the cubic forces' share, which says little of a loosely held atom.", "The carriers' medians are weighted by the heat that each mode carries, and that of the free path needn't be the product of the other two. These medians follow whichever modes still carry the heat, so more scattering can raise them.", "The carriers' speed along a direction is only its part that way, and the figures that name no direction are of the mean.", "Branches are counted from the lowest at each wavevector.", "The phonons' mesh has 441 wavevectors, and a listed mode's share of the heat is that of all its equivalent wavevectors together. The modes nearest Γ also stand for the longer waves that the mesh misses, so their shares, and those of the lowest frequencies, depend on the mesh.", "Tunnelling between branches is in the conductivity, and is left out of the shares of the heat and of the medians.", "Hydrogen's zero-point motion is large, and its effect on the force constants is left out. In our test, r²SCAN gave LiH 1.5 times its measured conductivity, and NaH 3 times a pressed pellet's.", "The heat capacity and the diffusivity too are the vibrations' alone.", "Wavevectors q are in the reciprocal axes of the conventional cell.", "The remaining notes are on the crystal's structure and ground state.", "Without a U, the gap in r²SCAN+rVV10 of a compound with moments on an open d shell can be several times too narrow.", "r²SCAN+rVV10 can choose the wrong magnetic order, or give one to a crystal that really has none."], "caution": "The crystal's structure or ground state is in some doubt; see the notes after the results.", "structure": {"cell": {"a": 6.196, "c": 5.717}, "sites": [["Cu", "3e", 0.5, 0, 0], ["Mg", "1a", 0, 0, 0], ["O", "6i", 0.1753, 0.8247, 0.1586], ["H", "6i", 0.2, 0.8, 0.3226], ["Cl", "2d", "1/3", "2/3", 0.628]], "relaxed_in": "r²SCAN+rVV10", "starting_structure": "a measured one from the Crystallography Open Database"}, "values": {"conductivity_W_per_m_K": 5.1, "conductivity_by_axis_W_per_m_K": {"a": 6.5, "b": 6.5, "c": 2.1}, "isotopically_pure_conductivity_W_per_m_K": 5.2, "conductivity_in_100_nm_grains_W_per_m_K": 3.6, "conductivity_by_axis_within_one_100_nm_grain_W_per_m_K": {"a": 4.6, "b": 4.6, "c": 1.5}, "frequency_below_which_heat_is_carried_in_100_nm_grains_cm-1": {"50%": 76, "90%": 193}, "percent_of_heat_by_the_lowest_three_branches_in_100_nm_grains": 67, "lattice_thermal_diffusivity_mm2_per_s": 2.1, "isochoric_heat_capacity_MJ_per_m3_K": 2.43, "heat_carriers": {"median_free_path_nm": 32, "median_speed_km_per_s": 2.9, "median_lifetime_ps": 8.9, "percent_of_heat_capacity_that_carries_half_the_heat": 1.1}, "heat_carriers_along_the_best_direction": {"median_speed_km_per_s": 2.4, "median_lifetime_ps": 8.6, "percent_of_heat_capacity_that_carries_half_the_heat": 0.61}, "heat_carriers_along_the_worst_direction": {"median_speed_km_per_s": 1.8, "median_lifetime_ps": 12, "percent_of_heat_capacity_that_carries_half_the_heat": 0.34}, "frequency_below_which_heat_is_carried_cm-1": {"50%": 60, "90%": 151}, "percent_of_heat_by_frequency_cm-1": {"0 to 25": 5, "25 to 50": 16, "50 to 75": 39, "75 to 100": 19, "100 to 125": 7, "125 to 150": 5, "150 to 175": 2, "175 to 200": 2, "200 to 225": 1, "over 225": 5}, "percent_of_heat_by_branch": {"1": 14, "2": 33, "3": 28, "4": 1, "5": 8, "6": 1, "7 to 54": 16}, "modes_that_carry_the_most_heat": [{"branch": 3, "at": "q = (1/7, 0, 0)", "equivalent_wavevectors": 6, "frequency_cm-1": 51, "speed_km_per_s": 5.5, "lifetime_ps": 26, "percent_of_heat": 9.7}, {"branch": 2, "at": "q = (1/7, 0, 0)", "equivalent_wavevectors": 6, "frequency_cm-1": 30, "speed_km_per_s": 3.3, "lifetime_ps": 38, "percent_of_heat": 5.1}, {"branch": 3, "at": "q = (1/7, 0, 1/9)", "equivalent_wavevectors": 6, "frequency_cm-1": 56, "speed_km_per_s": 5.1, "lifetime_ps": 17, "percent_of_heat": 4.3}, {"branch": 3, "at": "q = (0, 1/7, 1/9)", "equivalent_wavevectors": 6, "frequency_cm-1": 56, "speed_km_per_s": 5.1, "lifetime_ps": 13, "percent_of_heat": 3.3}, {"branch": 1, "at": "q = (1/7, 0, 0)", "equivalent_wavevectors": 6, "frequency_cm-1": 23, "speed_km_per_s": 2.6, "lifetime_ps": 31, "percent_of_heat": 2.6}, {"branch": 2, "at": "q = (0, 1/7, 1/9)", "equivalent_wavevectors": 6, "frequency_cm-1": 33, "speed_km_per_s": 3.1, "lifetime_ps": 26, "percent_of_heat": 2.4}, {"branch": 2, "at": "q = (1/7, 1/7, 1/9)", "equivalent_wavevectors": 12, "frequency_cm-1": 54, "speed_km_per_s": 3.2, "lifetime_ps": 14, "percent_of_heat": 2.3}, {"branch": 3, "at": "q = (1/7, 1/7, 1/9)", "equivalent_wavevectors": 12, "frequency_cm-1": 87, "speed_km_per_s": 4.6, "lifetime_ps": 5.9, "percent_of_heat": 1.9}], "heat_capacity_weighted_anharmonic_linewidth_percent_of_frequency": 1.6, "cubic_forces_at_classical_thermal_displacements_percent_of_harmonic": 19, "four_phonon_percent_of_heat_carrying_phonons_scattering": 11, "tunnelling_percent_of_conductivity": 5}, "ground_state": {"method": "r²SCAN+rVV10", "program": "dft", "energy_above_hull_meV_per_atom": 0, "magnetic_order": "ferromagnetic", "kind_of_order_is_decided_in_this_method": false}, "notes_on_the_results": {"notes": ["The isotopes' scattering is by Tamura's formula, with each atom's density of modes from our own sum over 18,518 wavevectors, in place of phono3py's widths.", "The four-phonon rates are our own sum of the golden rule. Beside the quartic constants, their amplitude has the cubic ones in second order, which cancel much of the quartic term where stiff bonds swing.", "Resonances, which the three-phonon rates already count, are subtracted from the four-phonon ones, and a rate that then falls below zero is set to zero.", "The conductivity would be 15% higher without four-phonon scattering, and unchanged in the relaxation-time approximation.", "Our own correction for the longest sound waves, which phono3py's mesh samples poorly, gives 14% of the conductivity.", "The grains' walls are taken to scatter every phonon. The conductivity in grains includes 0.27 W/(m K) of tunnelling, which was calculated again with the walls' scattering added to the modes' widths. The values by axis within one grain include tunnelling.", "Tunnelling isn't calculated again for the mean values without four-phonon scattering and with one isotope of each element, but is held at 0.27 W/(m K).", "By the fitted force constants, the lowest optical mode at Γ is 93 cm⁻¹, with 78% of its kinetic energy on Cu and 16% on Cl; and the lowest mode of the waves that double the cell, at A, is 46 cm⁻¹, moving the atoms mostly perpendicular to c, with 65% of its kinetic energy on Cu and 24% on O. A mode can be low because its atoms are heavy, so these shares needn't show which atom is held most loosely.", "A separate calculation of its harmonic spectrum, by frozen waves, found no imaginary mode at its own wavevectors.", "The remaining notes are on the crystal's structure and ground state.", "The magnetic order is undecided, since the lowest states are too close to rank with confidence."]}, "run_times": {"this_property": ["Drawing of randomly displaced supercells: 2 s on 4 vCPUs (AMD EPYC).", "r²SCAN+rVV10 single point, 82 runs (spin-polarised): from 13 s (54 atoms, 9 k-points) to 39 s (90 atoms, 16 k-points) on 16 vCPUs (AMD EPYC), summing to 30 min.", "PBEsol+U single point, 4 runs (18 atoms, spin-polarised): from 8 s to 10 s (both of those: 36 k-points, light settings) on 4 vCPUs (AMD EPYC), summing to 38 s.", "PBEsol+U search for the lowest filling of the orbitals, 2 runs (18 atoms, 18 k-points, spin-polarised, light settings): 7 to 8 s each on 4 vCPUs (AMD EPYC).", "PBEsol+U relaxation (18 atoms, 4×4×4 k-mesh, spin-polarised, 9 steps): 28 s on 4 vCPUs (AMD EPYC).", "PBEsol+U relaxation (18 atoms, 243 k-points, spin-polarised, 2 steps): 9 s on 16 vCPUs (AMD EPYC).", "PBEsol+U single point with band energies (18 atoms, 243 k-points, bands at 53 k-points, spin-polarised): 10 s on 16 vCPUs (AMD EPYC).", "PBEsol+U single point with band energies (18 atoms, 243 k-points, bands at 16 k-points, spin-polarised): 19 s on 4 vCPUs (AMD EPYC).", "PBEsol+U DFPT permittivity and Born charges with their ground state (18 atoms, 5×5×5 k-mesh, further k-points of its own for the field's response, spin-polarised): 22 s on 16 vCPUs (AMD EPYC).", "phono3py and our own script, phonon Boltzmann transport with three-phonon scattering and randomly sampled four-phonon processes, after a fit of force constants to given forces (18 atoms, 441 three-phonon q-points): 28 min on 16 vCPUs (AMD EPYC).", "Together these used 16 vCPU-hours."]}}